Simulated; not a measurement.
{"formula": "Cu2AsO4", "space_group": "P-1", "property": "relaxed structure and formation energy", "method": {"name": "r²SCAN", "program": "dft", "known_error": "On oxides and halides in our tests, it missed measured formation enthalpies by 0.07 eV per atom and volumes by 1% on average. Its competing phases and elements may have used any of our builds. Put on one zero, their energies agreed within 0.13 meV per atom in nine of ten, but about one magnetic run in fifty ended in another state."}, "notes": ["A learned potential took the relaxation's first steps, and DFT finished it. No distortion of lower symmetry was looked for, except any that an order of spins or orbitals brings, so the crystal may be unstable against one.", "The hull is built from a list of measured and predicted phases of these elements, in the same method. Most of those were relaxed by a learned potential and then loosely by DFT, which in a few left the potential's cell as it was.", "In our tests the cohesive energies of 22 transition metals missed by 0.4 eV per atom on average, and a compound carries its elements' errors in proportion.", "A label such as Cu1 counts that element's sites, in the structure's order.", "The formation energy is relative to fcc Cu, black As (not its usual form) and O₂ molecules.", "Our list of phases has no other structure of this formula, so none was compared.", "r²SCAN binds monovalent Cu in oxides too weakly against divalent Cu and the metal, by about 0.1 eV for each Cu atom in our test against measurement. So it makes Cu₂O unstable against CuO and Cu, though the real one is stable.", "Its gap is called direct or indirect in the zone of the magnetic cell, which is twice as large as the crystal's primitive cell and folds its bands.", "r²SCAN can choose the wrong magnetic order, or give one to a crystal that really has none."], "caution": "Some of these results are doubtful; see the notes after them.", "structure": {"cell": {"a": 6.147, "b": 6.352, "c": 9.579, "alpha": 75.11, "beta": 84.92, "gamma": 78.57}, "sites": [["Cu", "2i", 0.0228, 0.1209, 0.2293], ["Cu", "2i", 0.1903, 0.338, 0.4568], ["Cu", "2i", 0.447, 0.6087, 0.8691], ["Cu", "2i", 0.444, 0.1731, 0.8498], ["As", "2i", 0.1156, 0.7008, 0.1184], ["As", "2i", 0.2916, 0.8035, 0.5002], ["O", "2i", 0.1228, 0.6446, 0.4625], ["O", "2i", 0.1439, 0.2481, 0.8183], ["O", "2i", 0.1484, 0.7034, 0.9387], ["O", "2i", 0.1852, 0.0669, 0.4043], ["O", "2i", 0.2446, 0.907, 0.1427], ["O", "2i", 0.2571, 0.45, 0.2067], ["O", "2i", 0.272, 0.7925, 0.6784], ["O", "2i", 0.4528, 0.2637, 0.5676]], "relaxed_in": "r²SCAN", "before_relaxation": {"source": "a guess, made by putting other elements into another crystal's structure, and relaxing or resizing it with learned potentials", "space_group": "P-1", "cell": {"a": 6.146, "b": 6.435, "c": 9.564, "alpha": 74.44, "beta": 84.3, "gamma": 78.75}, "sites": [["Cu", "2i", 0.0202, 0.1089, 0.2296], ["Cu", "2i", 0.1958, 0.3282, 0.4653], ["Cu", "2i", 0.4408, 0.6147, 0.8694], ["Cu", "2i", 0.442, 0.1919, 0.8103], ["As", "2i", 0.1221, 0.6994, 0.1252], ["As", "2i", 0.2855, 0.8075, 0.502], ["O", "2i", 0.1266, 0.6322, 0.4791], ["O", "2i", 0.135, 0.2531, 0.8055], ["O", "2i", 0.1483, 0.7153, 0.9425], ["O", "2i", 0.1767, 0.0689, 0.405], ["O", "2i", 0.2529, 0.9014, 0.1522], ["O", "2i", 0.2678, 0.4504, 0.2085], ["O", "2i", 0.2788, 0.8028, 0.6796], ["O", "2i", 0.4585, 0.2534, 0.5747]]}}, "values": {"formation_energy_eV_per_atom": -0.967, "energy_above_hull_meV_per_atom": 36, "cohesive_energy_eV_per_atom": 4.11, "band_gap_eV": 0.07, "gap_is_direct": true, "least_direct_gap_eV": 0.07, "density_g_per_cm3": 4.99, "volume_Å3_per_atom": 12.64, "magnetic_order": "antiferromagnetic", "kind_of_order_is_decided_in_this_method": true, "net_moment_μB_per_formula_unit": 0.0, "dimensions_of_bonding": 3, "is_polar": false, "nearest_neighbours_Å": {"As–O": 1.66, "Cu–O": 1.84}, "neighbours": {"Cu1": "5 O (4 at 1.95 to 2.01 and 1 at 2.72 Å) [1 more O at 2.89 Å]", "Cu2": "5 O (3 at 1.92, 1 at 2.00 and 1 at 2.34 Å) [distorted CuO₅ trigonal bipyramid]", "Cu3": "3 O (1 at 1.90, 1 at 1.93 and 1 at 2.15 Å) and 2 Cu at 2.60 and 2.82 Å [CuO₃, flat, with angles of 75, 102 and 174°]", "Cu4": "3 O (1 at 1.84, 1 at 1.88 and 1 at 2.61 Å, the nearest two 173° apart) and 1 Cu at 2.82 Å [CuO₃, flat, with angles of 80, 93 and 173°]", "As1 and As2": "4 O at 1.66 to 1.73 Å [AsO₄ tetrahedron, angles 104 to 116°]", "O1, O3, O4, O5 and O7": "1 As at 1.68 to 1.73 Å and 2 Cu at 1.88 to 2.15 Å", "O2": "1 As at 1.66 Å and 1 Cu at 1.84 Å (As–O–Cu 150°)", "O6": "1 As at 1.70 Å and 3 Cu (1 at 1.90, 1 at 2.34 and 1 at 2.72 Å)", "O8": "1 As at 1.66 Å and 2 Cu at 1.92 and 2.61 Å"}, "lowest_mixture_of_other_formulas": [{"formula": "Cu3(AsO4)2", "space_group": "P-1", "share_of_atoms": 0.464, "formation_energy_eV_per_atom": -1.077, "structure_is_from": "the Materials Project"}, {"formula": "CuO", "space_group": "C2/c", "share_of_atoms": 0.286, "formation_energy_eV_per_atom": -0.771, "structure_is_from": "the Materials Project"}, {"formula": "CuAs2O4", "space_group": "P4_2/mbc", "share_of_atoms": 0.25, "formation_energy_eV_per_atom": -1.13, "structure_is_from": "the Materials Project"}], "energy_above_that_mixture_meV_per_atom": 36}, "notes_on_the_results": {"notes": ["Through their 5 O, Cu1 and Cu2 each share edges with 2 Cu, and corners with 2 Cu (Cu–O–Cu 115 to 132°) and 5 As. Through its 3 O, Cu3 shares an edge with 1 Cu, and corners with 2 Cu (Cu–O–Cu 115 to 119°) and 3 As. Through its 3 O, Cu4 shares corners with 2 Cu (Cu–O–Cu 123 to 132°) and 3 As. Through its 4 O, each As shares corners with 8 Cu.", "Without a U, the gap in r²SCAN of a compound with moments on an open d shell can be several times too narrow."]}, "run_times": {"relaxation_and_ground_state": ["The learned potential PET-MAD, first guess at the structure, which DFT may not use (28 atoms): 17 s on 4 vCPUs (AMD EPYC).", "r²SCAN single point, 27 runs: from 12 s (28 atoms, 32 k-points, spin-polarised) to 2.4 min (56 atoms, 160 k-points, spin-polarised) on 16 vCPUs (AMD EPYC), summing to 20 min.", "r²SCAN relaxation, 3 runs (spin-polarised): from 1.7 min (56 atoms, 60 k-points, 2 steps) to 2.5 min (28 atoms, 120 k-points, 9 steps) on 16 vCPUs (AMD EPYC), summing to 6.4 min.", "r²SCAN single point with band energies, 2 runs (56 atoms, 160 k-points, spin-polarised): 3.1 min (bands at 45 k-points) and 6.4 min (bands at 204 k-points) on 16 vCPUs (AMD EPYC).", "Together these used 9.7 vCPU-hours."]}}